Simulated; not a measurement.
{"material": "Hf0.5Zr0.5O2 with Mg on 9.38% of the cation sites and compensating vacancies on 4.69% of the O sites, stress-free", "series": ["Hf0.5Zr0.5O2 with 3 X on cation sites and 3 anion vacancies, in a cell of 32 formula units, stress-free: the element X changes", "Hf0.5Zr0.5O2 with n Mg on cation sites and n anion vacancies, in a cell of 32 formula units, stress-free: the number n changes", "Fluorite oxides with 3 Mg on cation sites and 3 anion vacancies, in a cell of 32 formula units, stress-free: the host changes"], "method": "Plane-wave PAW DFT in our DFT code, with static nuclei, in a neutral periodic cell of 32 formula units, Zr15Hf14Mg3O61. Structures were searched with the learned potential PET-MAD, which also proposed the steps, and relaxed on r²SCAN+rVV10's forces at the k-point (¼, ¼, ¼). Values in r²SCAN, PBEsol and LDA are each relaxed again in that functional, on its own lattice, and HSE06's are single points on the r²SCAN+rVV10 structures. Energies, gaps and charges are taken on four k-points that include Γ, after a search for lower electronic states, which also tries spin in the main method, and in the others if the gap is narrow. A gap is between the last filled and the first empty level there, a defect's included. The smooth cutoff is centred at 570 eV, or 510 eV in HSE06. The cell's edges are free and its angles held. The polar phase's long axis is a, its polar and spacer layers alternate along b, and its polar axis is c. Space groups are those of the pure oxides. The starting state was tested for a plateau by relaxing its atoms further, towards 0.001 eV/Å, and then its cell if they moved, and any fall of over 0.5 meV per formula unit was kept. The reversed states and any minimum on a route weren't tested so. The cations are in one fixed quasi-random arrangement. Coordinations are Hoppe's effective ones, with their weighted bond lengths. The dopants' and vacancies' sites aren't searched again in the reversed state, so it can differ in energy. Uniform reversal is a climbing elastic band on which the rows of anions along c are held in step, as is the ions' net shift along a and b. The atoms are otherwise free. A barrier is its top over the starting state. That top wasn't tested for a second unstable direction, so a lower way may lie beside it. The polarisation is half the charge that a reversal moves along c, by Berry phases. Those phases, and the images' and the reversed state's energies, are at (¼, ¼, ¼). The steepest slope is the field along c at which the band's own path would run downhill throughout. Nothing is relaxed in a field, so it only estimates the intrinsic coercive field. Real films switch by nuclei and moving walls, at lower fields.", "known_errors": ["The checks against measurements give mean differences, for r²SCAN+rVV10 unless another method is named. Our marks were set beforehand. A value's is in brackets, and changes between compositions or stresses have to be within 50% of their size, with 80% going the right way.", "The polarisation by the tetragonal route, against spontaneous ones inferred from Y-doped HfO2 films: 12% off on 3 values (mark 20%). This met our marks.", "That polarisation, against √3 times the remanent one of (111) HfO2 films with Ce, Y or Zr: 2.1 times as large on 5 values (mark 20%); the changes are 46% off; 2 of 2 go the right way. This missed our marks. A remanent value counts only the part of a film that is polar and switches.", "The steepest slope of a uniform reversal's energy against its polarisation, on the route where it's least, against the coercive fields along c of (111) HfO2 films with Ce, Y or Zr: 7.7 times as large on 5 values (mark 50%). This missed our marks. Films switch by nuclei and moving walls.", "Barriers have no measured values. Other dopants weren't checked, nor the effects of vacancies or strain.", "VASP's r²SCAN+rVV10 differs by 4% on 22 barriers (of 74 meV per formula unit on average).", "In undoped crystals, on 24 barriers (of 106 meV per formula unit on average), the differences from the RPA are 5% for r²SCAN+rVV10, 7% for r²SCAN, 5% for PBEsol, 9% for LDA and 12% for HSE06.", "The free path is searched twice, the second time harder, and the lower sound one is kept. ", "Our DFT code warns that the Berry phases' mesh is coarse, but 2×2×4 k-points changed 15 polarisations by 0.3% at most.", "Another quasi-random arrangement of the dopants changed 48 uniform barriers by 11% on average, and 37 meV per formula unit at most."], "starting_state": {"r²SCAN+rVV10": {"a_b_c_A": [5.2, 5.044, 5.069], "volume_per_cation_site_A3": 33.23, "by_element": {"Mg": {"coordination": 5.2, "bond_A": 2.09, "bader_charge_e": 1.76}, "Hf": {"coordination": 6.3, "bond_A": 2.115, "bader_charge_e": 2.71}, "Zr": {"coordination": 6.6, "bond_A": 2.139, "bader_charge_e": 2.69}, "O": {"coordination": 3.4, "bond_A": 2.125, "bader_charge_e": -1.37}}, "mean_anion_shifts_from_fluorite_A": {"tetragonal_along_a": 0.3, "polar_along_c": 0.224, "antipolar_along_c": 0.229}}, "gap_eV": {"r²SCAN+rVV10": 4.12, "HSE06": 5.22}}, "uniform_reversal": {"by the tetragonal structure": {"motion": "The threefold oxygens go back through their fluorite sites, and the same layers end polar.", "no_band_to_a_reversed_state": "In r²SCAN+rVV10 the reversed state relaxed to a structure nearer to the cubic phase. It ended 0.31 Å rms from the pure cubic phase, with 3 atoms over 0.7 Å from its sites, and 15% of the way to the polar phase.", "barrier_to_the_tetragonal_phase_meV_per_formula_unit": {"r²SCAN+rVV10": 9.0, "HSE06": 8.6}, "r²SCAN+rVV10": {"tetragonal_minimum": "yes", "anions'_mean_travel_against_the_cations_A": 0.252, "effective_charge_of_an_anion_over_that_travel_e": -1.98, "images": {"charge_switched_uC_per_cm2": [0.0, 6.5, 14.4, 22.9, 32.9, 41.3, 46.0], "energy_meV_per_formula_unit": [0.0, 5.0, 8.9, 4.9, -10.1, -25.1, -31.9], "largest_force_left_eV_per_A": 0.03}}, "top": {"r²SCAN+rVV10": {"a_b_c_A": [5.162, 5.059, 5.069], "volume_per_cation_site_A3": 33.09, "by_element": {"Mg": {"coordination": 5.1, "bond_A": 2.095, "bader_charge_e": 1.77}, "Hf": {"coordination": 6.5, "bond_A": 2.125, "bader_charge_e": 2.72}, "Zr": {"coordination": 6.5, "bond_A": 2.136, "bader_charge_e": 2.69}, "O": {"coordination": 3.4, "bond_A": 2.13, "bader_charge_e": -1.37}}, "mean_anion_shifts_from_fluorite_A": {"tetragonal_along_a": 0.256, "polar_along_c": 0.141, "antipolar_along_c": 0.129}}, "gap_eV": {"r²SCAN+rVV10": 4.35, "HSE06": 5.45}}}, "with the layers changing roles": {"motion": "The spacer layers turn polar as the polar ones turn into spacers. Halfway is the Pbcn structure, or the tetragonal one where the antipolar shift vanishes.", "no_band_to_a_reversed_state": "In r²SCAN+rVV10 the reversed state relaxed to a structure nearer to the cubic phase. It ended 0.31 Å rms from the pure cubic phase, with 3 atoms over 0.7 Å from its sites, and 15% of the way to the polar phase."}, "across the cation planes": {"motion": "The threefold oxygens go on through a plane of cations, by the Pbcm structure. That moves charge the opposite way to the other two routes.", "no_band_to_a_reversed_state": "In r²SCAN+rVV10 the reversed state relaxed to a structure nearer to the tetragonal phase. It ended 0.34 Å rms from the pure tetragonal phase, with 4 atoms over 0.7 Å from its sites, and 23% of the way to the antipolar phase."}}, "run_times": ["tighter r²SCAN+rVV10 relaxations of the phases in our DFT code, 12 runs (93 atoms): 69 to 502 s each on 8 vCPUs (Intel Xeon).", "one route's r²SCAN+rVV10 relaxations and elastic bands in our DFT code, with starts and steps from PET-MAD, 3 runs (93 atoms): 385 to 1,258 s each on 4 vCPUs (AMD EPYC).", "r²SCAN+rVV10 single points in our DFT code, with a search for lower electronic states and Bader charges (93 atoms): 388 s on 16 vCPUs (AMD EPYC).", "the phases, bands and saddle relaxed again in r²SCAN, in our DFT code, with steps from PET-MAD (93 atoms): 186 s on 8 vCPUs (AMD EPYC).", "tighter r²SCAN relaxations of the phases in our DFT code (93 atoms): 549 s on 8 vCPUs (Intel Xeon).", "r²SCAN single points in our DFT code, with a search for lower electronic states (93 atoms): 137 s on 16 vCPUs (AMD EPYC).", "the phases, bands and saddle relaxed again in PBEsol, in our DFT code, with steps from PET-MAD (93 atoms): 104 s on 8 vCPUs (AMD EPYC).", "tighter PBEsol relaxations of the phases in our DFT code (93 atoms): 250 s on 8 vCPUs (Intel Xeon).", "PBEsol single points in our DFT code, with a search for lower electronic states (93 atoms): 36 s on 16 vCPUs (AMD EPYC).", "the phases, bands and saddle relaxed again in LDA, in our DFT code, with steps from PET-MAD (93 atoms): 129 s on 8 vCPUs (AMD EPYC).", "tighter LDA relaxations of the phases in our DFT code (93 atoms): 231 s on 8 vCPUs (Intel Xeon).", "LDA single points in our DFT code, with a search for lower electronic states (93 atoms): 35 s on 16 vCPUs (AMD EPYC).", "HSE06 single points in our DFT code, with a search for lower electronic states (93 atoms): 48 s on one H200.", "r²SCAN+rVV10 single points in our DFT code, with a search for lower electronic states and Berry phases (93 atoms): 268 s on 8 vCPUs (AMD EPYC).", "r²SCAN+rVV10 single points in our DFT code, with a search for lower electronic states, 2 runs (93 atoms): 148 to 394 s each on 16 vCPUs (AMD EPYC)."]}